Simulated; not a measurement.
{"formula": "CaZn2", "space_group": "Imma", "property": "relaxed structure and ground state", "method": {"name": "PBE", "program": "dft", "in_general": "The crystal is relaxed with density functional theory in a plane-wave PAW code, using PBE, a GGA functional, with spin. DFT starts from a learned potential's guess (PET-MAD or PET-OMat) where that lies near the starting structure, and from the starting structure too where the guess goes far. A few collinear magnetic orders are tried wherever a moment survives, and the relaxation keeps the starting symmetry unless such an order lowers it. All this is at 0 K, for perfectly ordered crystals, without zero-point energy, spin–orbit coupling, a Hubbard U or long-range dispersion forces."}, "structure": {"cell": {"a": 4.587, "b": 7.368, "c": 7.568}, "sites": [["Ca", "4e", 0, 0.25, 0.0493], ["Zn", "8h", 0, 0.0604, 0.6643]], "relaxed_in": "PBE", "starting_structure": "a calculated one from the Materials Project", "before_relaxation": {"space_group": "Imma", "cell": {"a": 4.549, "b": 7.343, "c": 7.431}, "sites": [["Ca", "4e", 0, 0.25, 0.0527], ["Zn", "8h", 0, 0.0642, 0.6635]]}}, "values": {"volume_Å3_per_atom": 21.32, "density_g_per_cm3": 4.44, "formation_energy_eV_per_atom": -0.303, "band_gap_eV": 0.0, "magnetic_order": "none"}, "notes_on_the_results": {"notes": ["Relaxed CaZn₂: space group Imma, 6 atoms in the primitive cell, 21.32 Å³ per atom, 4.44 g/cm³", "Neighbours: Ca has 12 Zn at 3.13 to 3.35 Å and 4 Ca (2 at 3.76 and 2 at 3.81 Å). Zn has 4 Zn (2 at 2.63, 1 at 2.64 and 1 at 2.79 Å) and 6 Ca at 3.13 to 3.35 Å.", "Formation energy: −0.303 eV per atom, from fcc Ca (space group Fm-3m) and hcp Zn (space group P6_3/mmc).", "Magnetism: no moments. No lower state came from starting with parallel or opposed spins.", "Band gap (PBE): none, so it is a metal. The density of states at the Fermi level, averaged over about 0.1 eV, is 0.53 per eV per atom."]}, "run_times": {"this_calculation": ["PBE single point, 11 runs: from 4 s (6 atoms, 256 k-points, spin-polarised, light settings) to 33 s (12 atoms, 128 k-points, spin-polarised, light settings) on 4 vCPUs, summing to 3.1 min.", "PBE relaxation (6 atoms, 320 k-points, 5 steps): 7 s on 4 vCPUs (AMD EPYC).", "PBE relaxation (6 atoms, 768 k-points, 5 steps): 6 s on 16 vCPUs (AMD EPYC).", "PBE single point with band energies (6 atoms, 360 k-points, bands at 317 k-points): 14 s on 4 vCPUs (AMD EPYC).", "Together these used 15 vCPU-minutes."]}}